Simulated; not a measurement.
{"material": "amorphous Hf₅₉Nb₂₉Y₁₂ oxide", "nominal_atomic_percent": {"Hf": 19.12, "Nb": 9.4, "O": 67.59, "Y": 3.89}, "how_its_cells_were_made": "The learned potential PET-MAD-S 1.6 cooled 6 melts of about 100 atoms (starting temperature 4300 to 4500 K) at 95 to 99 K/ps, with its pressure corrected to DFT's, to 45% of their starting temperature, and then to 300 K in a few ps. VASP, in r²SCAN+rVV10 without spin, then relaxed each glass's atoms and volume at 0 K. Springs kept the hot anions from pairing. So fast a quench leaves more disorder than a real glass has, and the composition may really crystallise or unmix.", "cells": 6, "density": {"method": "The volume that VASP's r²SCAN+rVV10 gave after the learned potential's quench.", "known_error": "It was 4% from the measured density (root mean square) in 45 oxide glasses and dense films.", "g_per_cm3": 7.39}, "thermal_conductivity": {"method": "Calculated by the harmonic theory of Allen and Feldman, in r²SCAN+rVV10 without spin, by our plane-wave PAW DFT code. That relaxed each cell's atoms again at its volume, to 0.003 eV/Å, and found its force constants by perturbation theory, at 500 eV and Γ. They were interpolated to 4×4×4 wavevectors, with the long-ranged forces of the Born charges. A mode's diffusivity sums its couplings to the others by the heat flux, and we gave that sum's delta function a Gaussian's standard deviation of 1.1 to 1.2 meV, which is four spacings of the lower half of the modes. The modes have Bose–Einstein statistics, and the structure is frozen at every temperature. Anharmonicity, the long free paths of sound waves, any electrons' heat and a film's interfaces are left out.", "known_error": "It usually reads low, and it failed its check on films. For about 55 bulk oxide glasses at room temperature, it gave a median 0.8 of the measured value, and 0.65 to 1.1 for eight in ten. About a quarter of those were measured as diffusivities, which we multiplied by our own heat capacities. For 19 oxide and nitride films the median was 0.8 too, but that range was 0.5 to 1.6, and it predicted the changes between one laboratory's films no better than assuming none. In–Zn and In–Ga–Zn oxides read 0.45 to 0.75, and no oxide of Hf or Zr could be checked. Other temperatures are nearly unchecked, and the cold values can be much lower still, as Si₃N₄'s was at 100 K.", "numerical_tests": "In tests on three to fourteen oxide cells each, other k-points, a higher cutoff or HSE06 moved the value at 300 K by under 2%. Twice the atoms moved Al₂O₃'s by 2%, and SiO₂'s by −1 ± 8%. VASP's force constants, with our own sum, agreed within 3% in two cells.", "cautions": ["Some of these results are doubtful; see the notes after them."], "at_300_k_w_per_m_k": 0.823, "its_standard_error_over_the_cells": 0.02, "by_cell_at_300_k_w_per_m_k": {"1": 0.861, "2": 0.858, "3": 0.81, "4": 0.851, "5": 0.848, "6": 0.713}, "thermal_diffusivity_at_300_k_mm2_per_s": 0.339, "by_temperature_w_per_m_k": {"100 K": 0.404, "150 K": 0.559, "200 K": 0.676, "250 K": 0.762, "300 K": 0.823, "400 K": 0.902, "500 K": 0.946, "600 K": 0.972}, "notes_on_the_results": {"cautions": ["In cell 1, the Bragg reflections are near or over our limit for a glass, so there may be some crystalline order.", "In cell 3, some interpolated modes away from Γ are imaginary, and are left out."]}}, "minimum_thermal_conductivity": {"method": "Cahill and Pohl's formula, for comparison, with the speeds of sound from Voigt's averages of VASP's r²SCAN+rVV10 elastic constants. For those a learned potential proposed how the ions follow a strain.", "known_error": "For about 75 oxides and nitrides, the value at 300 K was a median 1.0 times the measured one, and 0.7 to 1.6 for eight in ten. Such cells' Young's moduli average about a fifth under the measured ones, so the speeds are probably a tenth low.", "longitudinal_and_transverse_speeds_km_per_s": [4.88, 2.55], "at_300_k_w_per_m_k": 0.91, "at_high_temperature_w_per_m_k": 1.0}, "thermodynamics": {"method": "Our harmonic sums over the same r²SCAN+rVV10 modes of our DFT code, at constant volume.", "known_error": "They weren't checked against measurements. They leave out anharmonicity, expansion, the glass transition and the configurational entropy.", "heat_capacity_j_per_g_k": {"100 K": 0.137, "150 K": 0.205, "200 K": 0.259, "250 K": 0.299, "300 K": 0.329, "400 K": 0.367, "500 K": 0.389, "600 K": 0.402}, "vibrational_entropy_at_300_k_j_per_k_and_mole_of_atoms": 19.9, "zero_point_energy_mev_per_atom": 68.7}, "vibrations": {"method": "Our sums over the same harmonic r²SCAN+rVV10 modes and Allen–Feldman diffusivities of our DFT code, with the cells pooled. A participation ratio is 1 where all atoms share a mode's energy equally.", "known_error": "They weren't checked against measurements. In four cells of various glasses, VASP's wavenumbers agreed within about 5 cm⁻¹ (root mean square). So small a cell describes the lowest band poorly, and overstates a localised mode's participation ratio.", "columns": ["per cent of the modes", "their mean diffusivity in mm²/s", "per cent of the conductivity at 300 K", "their mean participation ratio at Γ", "per cent of the infrared intensity at Γ, by the Born charges of every cell"], "by_wavenumber_per_cm": {"0 to 50": [1.7, 0.888, 5.9, 0.19, 0.1], "50 to 100": [7.3, 0.5, 14.2, 0.25, 0.7], "100 to 150": [9.7, 0.395, 14.5, 0.28, 1.8], "150 to 200": [9.2, 0.35, 11.8, 0.35, 3.4], "200 to 250": [8.7, 0.282, 8.8, 0.38, 6.0], "250 to 300": [7.6, 0.276, 7.1, 0.39, 9.2], "300 to 350": [7.2, 0.283, 6.6, 0.37, 12.8], "350 to 400": [7.1, 0.294, 6.2, 0.34, 12.5], "400 to 450": [7.0, 0.29, 5.7, 0.34, 11.0], "450 to 500": [6.6, 0.281, 4.8, 0.31, 8.8], "500 to 550": [5.6, 0.28, 3.7, 0.27, 8.8], "550 to 600": [5.2, 0.289, 3.2, 0.27, 7.6], "600 to 650": [4.4, 0.307, 2.6, 0.27, 6.1], "650 to 700": [3.4, 0.298, 1.8, 0.27, 3.4], "700 to 750": [2.8, 0.305, 1.4, 0.24, 2.7], "750 to 800": [2.8, 0.244, 1.0, 0.2, 1.9], "800 to 850": [2.1, 0.157, 0.4, 0.13, 1.5], "850 to 900": [1.2, 0.092, 0.1, 0.06, 1.1], "900 to 950": [0.4, 0.127, 0.0, 0.06, 0.5], "950 to 1000": [0.1, 0.035, 0.0, 0.03, 0.1]}}, "dielectric_response": {"method": "Perturbation theory in r²SCAN+rVV10 by our DFT code, on a shifted 2×2×2 mesh, with the ions' part from the harmonic modes at Γ. One soft mode can dominate that part in a cell, so these are medians over every cell.", "known_error": "These weren't themselves checked against measurements. In 356 oxide cells both constants were a median 2% above those of a method in VASP, whose static constant erred by about 25% against measured oxides. That one was 1.6 to 1.8 times too high for five of nine films with much La or Zr, and only 0.4 to 0.6 of the four highest measured constants, those of Nb₂O₅, SrTa₂O₆, LaLuO₃ and a bismuth borate.", "electronic_dielectric_constant": 4.5, "static_dielectric_constant": 21.4, "mean_born_charges_e": {"Hf": 5.13, "Nb": 5.76, "O": -2.49, "Y": 4.03}}, "run_times": ["r²SCAN+rVV10 relaxation, perturbation theory with a field and Allen–Feldman sums in our DFT code, 6 runs (96 to 102 atoms): 706 to 1,003 s each on 16 vCPUs (AMD EPYC)."]}